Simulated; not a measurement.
{"formula": "RbNaAt2", "space_group": "R-3m", "property": "effective masses", "method": {"name": "r²SCAN+rVV10 without spin–orbit coupling or phonons, as the bare bands' conductivity masses, averaged over each edge's carriers at 300 K", "program": "The DFT code and BoltzTraP2 26.3.1", "known_error": "Without spin–orbit coupling, masses in compounds of Tl, Pb, Bi, Po or At can be far off, and in our tests on two lead chalcogenides were about four times the measured ones or more."}, "notes": ["A carrier's mass is the harmonic mean over directions.", "The distance to the next band is the least at one k-point, among the states within 0.1 eV of the edge.", "Spin–orbit coupling on its heavy atoms can change the masses markedly.", "Spin–orbit coupling splits a degenerate valence top, and can make the holes' density-of-states mass lighter.", "The remaining notes are on the crystal's structure and ground state.", "Nearly all the compounds of At from which the hull is built are copies of like elements' compounds, so a missing competing phase is likelier than usual.", "Spin–orbit coupling, left out unless a result names it, is strong in At. In our r²SCAN tests it raised four astatides' formation energies by 0.2 eV per At atom, lowered KAtF₄'s by as much, and narrowed the astatides' gaps by up to 0.9 eV.", "The gap in r²SCAN+rVV10 is typically 20 to 30% too narrow, by our tests.", "With spin–orbit coupling a gap in r²SCAN+rVV10 is usually too narrow, so it needn't be nearer the real one than the gap without."], "structure": {"cell": {"a": 4.915, "c": 24.844}, "sites": [["Rb", "3a", 0, 0, 0], ["Na", "3b", 0, 0, 0.5], ["At", "6c", 0, 0, 0.2384]], "relaxed_in": "r²SCAN+rVV10", "starting_structure": "a guess, made by putting other elements into another crystal's structure, with its cell estimated from like compounds, by learned potentials and a fit to DFT's volumes"}, "values": {"electron_mass_mₑ": 0.25, "electron_density_of_states_mass_mₑ": 0.24, "effective_density_of_conduction_states_at_300_K_per_cm3": 3e+18, "conduction_bottom_at": "Γ", "distance_to_the_next_conduction_band_eV": 1.72, "hole_mass_mₑ": 2.3, "hole_masses_by_direction_mₑ": {"in the ab plane": 2.3, "along c": 2.5}, "hole_density_of_states_mass_mₑ": 4.2, "effective_density_of_valence_states_at_300_K_per_cm3": 2.1e+20, "valence_top_at": "Γ", "distance_to_the_next_valence_band_eV": 0.0}, "ground_state": {"method": "r²SCAN+rVV10", "program": "dft", "energy_above_hull_meV_per_atom": 15, "magnetic_order": "none"}, "notes_on_the_results": {"notes": ["Two bands meet at the valence top, to within 5 meV."]}, "run_times": {"this_property": ["r²SCAN+rVV10 single point with band energies, 5 runs (4 atoms, 64 k-points): from 12 s (bands at 1 k-point) to 41 s (bands at 186 k-points) on 4 vCPUs (Intel Xeon), summing to 1.8 min.", "r²SCAN+rVV10 single point with band energies, 2 runs (4 atoms, 64 k-points, bands at 320 k-points): 12 to 15 s each on 16 vCPUs (Intel Xeon).", "BoltzTraP2, band interpolation and Boltzmann transport (4 atoms, 6 bands, 352 irreducible k-points): 16 s on 4 vCPUs (AMD EPYC).", "Together these used 15 vCPU-minutes."]}}